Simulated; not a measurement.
{"formula": "Y4IrAg", "space_group": "F-43m", "property": "Bader charges", "method": {"name": "r²SCAN, with Bader's analysis of an all-electron density by linearised augmented plane waves (LAPW), on the structure that was relaxed by PAW", "program": "The DFT code, after a first analysis in the DFT code", "known_error": "LAPW is used since a first analysis by PAW showed a very flat density between the atoms. There a small change of the density can create, remove or multiply the electrons outside the atoms, and the DFT code warns that even a small error or strain can change an atom's charge by over 1 e. We give no figure for LAPW's own error, and these values are for one functional, one volume and one k-mesh, and for its default basis. A larger basis can still change or remove a faint maximum."}, "notes": ["Sites are numbered by element in the order of the structure's list, and are given only where an element's atoms differ by 0.05 e or more.", "A Bader charge is not an oxidation state: in a salt it's usually smaller, and in an alloy it also counts how the atoms share the space.", "Our own script averages the atoms' charges, and gives any maximum of the density on a bond between two like atoms of a non-metal or metalloid to those atoms.", "Electrons between the atoms, as in an electride, count as an atom's unless the density has a maximum there.", "The values leave out spin–orbit coupling."], "values": {"mean_charges_e": {"Y": 1.19, "Ir": -2.94, "Ag": -1.61}, "charges_of_unlike_sites_e": {"Y1": 1.44, "Y2": 0.95, "Y3": 1.28}, "mean_basin_volumes_Å3": {"Y": 20.5, "Ir": 36.8, "Ag": 33.4}, "electrons_outside_the_atoms_per_formula_unit": 0.22}, "structure": {"cell": {"a": 13.518}, "sites": [["Y", "16e", 0.1013, 0.1013, 0.1013], ["Y", "24f", 0.3126, 0, 0], ["Y", "24g", 0.5607, 0.25, 0.25], ["Ir", "16e", 0.892, 0.892, 0.892], ["Ag", "16e", 0.3306, 0.3306, 0.3306]], "relaxed_in": "r²SCAN", "starting_structure": "a calculated one from the Alexandria database"}, "ground_state": {"method": "r²SCAN", "program": "dft", "energy_above_hull_meV_per_atom": 12, "magnetic_order": "none"}, "notes_on_the_results": {"notes": ["The density has maxima away from the nuclei, whose 0.22 electrons per formula unit belong to no atom.", "Those maxima are faint: on the way to a nearby nucleus the density falls by at most 0.8%. The charges of a formula unit's atoms add up to the electrons outside the atoms, and so depend on them too.", "Without the faint maxima, the charge of one of Y's sites would be about 0.15 e lower, by a rough estimate that shares each maximum equally among its nearest atoms.", "No other run in this record confirms LAPW's figures."]}, "run_times": {"this_property": ["r²SCAN single point with Bader charges (24 atoms, 6×6×6 k-mesh): 53 s on 16 vCPUs (Intel Xeon).", "r²SCAN all-electron LAPW single point with Bader charges (24 atoms, 6×6×6 k-mesh): 5.0 min on 4 vCPUs (Intel Xeon).", "Together these used 34 vCPU-minutes."]}}